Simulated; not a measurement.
{"formula": "K2MnV2O7", "space_group": "P-42_1m", "property": "lattice thermal conductivity", "of": {"temperature_K": 300}, "method": {"name": "the phonons' Boltzmann equation with three-phonon, four-phonon and isotope scattering but none by spins, and wave-like tunnelling between branches, on forces from r²SCAN+U", "program": "The DFT code, phono3py 4.13 and FourPhonon 1.3, with our own scripts for the force constants", "known_error": "In our tests near 300 K, some in PBEsol, crystals that were too anharmonic for this method or had imaginary modes came out at 0.3 to 4 times the measured value."}, "notes": ["The crystal is taken as perfectly ordered, and any mixing of its elements on one kind of site, as in a solid solution, would usually lower the conductivity, and greatly if their masses differ widely.", "The forces are those of the antiferromagnetic state that was calculated, at 0 K. Heat that the spins carry is left out, and so is their scattering of phonons. That scattering would lower the lattice's part, above all where the spins are disordered. In our test at 300 K, MnF₂, MnO and MnTe, and NiO and Fe₂O₃ with a U, came out at 0.7 to 1.4 times their measured conductivities, but Cr₂O₃ at 3.4 times.", "An element's sites are numbered in the order in which the structure lists them.", "Wavevectors q are in the reciprocal axes of the conventional cell.", "The remaining notes are on the crystal's structure and ground state.", "In our tests on oxides of divalent Mn or Ni, the gap in r²SCAN with a U was mostly too narrow, by up to 1.8 eV.", "r²SCAN+U can choose the wrong magnetic order, or give one to a crystal that really has none."], "caution": "Some of these results are doubtful; see the notes after them.", "values": {"conductivity_W_per_m_K": null}, "structure": {"cell": {"a": 8.607, "c": 5.527}, "sites": [["K", "4e", 0.1612, 0.6612, 0.4904], ["Mn", "2a", 0, 0, 0], ["V", "4e", 0.3597, 0.8597, 0.0566], ["O", "2c", 0, 0.5, 0.8401], ["O", "4e", 0.3549, 0.8549, 0.7582], ["O", "8f", 0.0877, 0.1852, 0.8215]], "relaxed_in": "r²SCAN+U (U = 1.7 eV on Mn and 1 eV on V)", "starting_structure": "a calculated one from the Materials Project"}, "ground_state": {"method": "r²SCAN+U", "program": "dft", "energy_above_hull_meV_per_atom": 0, "magnetic_order": "antiferromagnetic"}, "notes_on_the_results": {"notes": ["The conductivity isn't settled, since the calculation gives its phonons a mean width of 9.9% of their frequencies, which is too wide for the method, whose limit is 8%. That width may be the method's error, since the crystal has stiff bonds, with phonons up to 979 cm⁻¹, and where such bonds swing, as in a molecular ion, this method can overstate four-phonon scattering. Without four-phonon scattering, whose calculated rates are unsure once they are so high, the mean width would be 5.1%. The fitted force constants give no imaginary phonon.", "The solution itself came to 0.78 W/(m K), as a mean over directions. That and the figures below may be far off, and count as no values. In our tests, crystals that were too anharmonic mostly came out at 0.4 to 0.9 times their measured conductivities, but CuI at 4 times. The force constants were fitted to the forces in 58 randomly displaced supercells, with Born charges found by perturbation theory with PBEsol+U, on the crystal as relaxed in that, with a U of 3.9 eV on Mn and 2.4 eV on V.", "By direction, the solution came to 0.93 W/(m K) in the plane of a and b, and 0.49 along c.", "The heat capacity is 1.87 MJ/(m³ K). In displacements as large as classical thermal motion's, the cubic forces are 16% of the harmonic ones. The strongest bonds set that figure, which says little of a loosely held atom. Over all the modes, most of which carry little heat, the phonons' widths are on average 9.9% of their frequencies, and would be 5.1% without four-phonon scattering. Four-phonon collisions make 34% of the scattering of those that carry the heat.", "Half of the heat is carried by phonons below 48 cm⁻¹, and nine tenths below 315, in a spectrum that reaches 979 and whose widest gap runs from 527 to 762. Half is carried by free paths of over 3.3 nm, in modes that hold 0.77% of the heat capacity. Half is carried by phonons that are faster than 2.1 km/s, and half by those that live longer than 1.7 ps. These medians follow whichever modes still carry the heat, so more scattering can raise them.", "By frequency, in steps of 100 cm⁻¹ from zero, the shares of the heat are 68, 13, 9, 3, 2 and 0%, with 5% above 600. By branch, counted from the lowest at each wavevector, the first 6 carry 14, 27, 11, 8, 0 and 2%, and the other 66 together 38%.", "These are the 8 modes with the largest shares of the heat on this mesh of 225 wavevectors, each with its number of equivalent wavevectors, its frequency, speed and lifetime, and their joint share: branch 2 at q = (1/5, 0, 0), ×4, 21 cm⁻¹, 2.6 km/s, 25 ps, 14.9%; branch 1 at q = (1/5, 0, 1/9), ×8, 22 cm⁻¹, 2.1 km/s, 9.0 ps, 5.6%; branch 4 at q = (1/5, 1/5, 0), ×4, 53 cm⁻¹, 3.9 km/s, 4.8 ps, 5.6%; branch 3 at q = (1/5, 0, 0), ×4, 37 cm⁻¹, 4.1 km/s, 3.0 ps, 4.7%; branch 3 at q = (0, 0, 1/9), ×2, 26 cm⁻¹, 3.8 km/s, 7.5 ps, 3.9%; branch 2 at q = (1/5, 0, 1/9), ×8, 26 cm⁻¹, 2.4 km/s, 3.0 ps, 2.5%; branch 2 at q = (1/5, 1/5, 0), ×4, 26 cm⁻¹, 2.3 km/s, 5.7 ps, 2.2%; branch 1 at q = (1/5, 1/5, 1/9), ×8, 28 cm⁻¹, 2.1 km/s, 2.8 ps, 1.6%. The modes nearest Γ also stand for the longer waves that the mesh misses, so their shares, and those of the lowest frequencies, depend on the mesh. The four-phonon rates are sampled at random, so the lifetime and share of a mode that is scattered mostly that way can be far off.", "It would be 38% higher without four-phonon scattering, the same with one isotope of each element, and the same by relaxation times, which treat every collision as resisting the flow. Tunnelling between modes gives 50% of it, or 0.39 W/(m K), which is left out of the shares of the heat above. Our own correction for the longest sound waves, which phono3py's mesh samples poorly, gives 9% of the conductivity. In grains of 100 nm, whose walls scatter every phonon, it is 0.73 W/(m K), or 94% as much. That includes 0.39 W/(m K) of tunnelling, which was calculated again with the walls' scattering added to the modes' widths. Of the heat in those grains, tunnelling aside, half is carried below 53 cm⁻¹ and nine tenths below 352, and the lowest three branches carry 47%. With tunnelling, the conductivity within such a grain is 0.86 W/(m K) along a, 0.86 along b and 0.47 along c. Tunnelling isn't calculated again for the mean values without four-phonon scattering and with one isotope of each element, but is held at 0.39 W/(m K).", "By the fitted force constants, the lowest optical mode at Γ is 53 cm⁻¹, with 53% of its kinetic energy on O (35% on O3 and 10% on O1), 17% on K, 17% on V and 14% on Mn; and the lowest mode of the waves that double the cell, at X, is 36 cm⁻¹, with 43% of its kinetic energy on O (27% on O3), 24% on V, 20% on K and 13% on Mn. Under 40 cm⁻¹ the fit can be off by tens of cm⁻¹, and can hide a weak instability. A mode can be low because its atoms are heavy, so these shares needn't show which atom is held most loosely.", "At 300 K its phonons are strongly damped. Heat then also shifts their frequencies, which is left out, and can change the value by a third or more. The widths and the four-phonon share may be too high, and the conductivity too low, since the crystal has stiff bonds, with phonons up to 979 cm⁻¹, and where such bonds swing, as in a molecular ion, this method can overstate four-phonon scattering.", "A separate calculation of its harmonic spectrum, by frozen waves, found no imaginary mode at its own wavevectors."]}, "run_times": {"this_property": ["Drawing of randomly displaced supercells: 3 s on 4 vCPUs (AMD EPYC).", "r²SCAN+U single point, 62 runs (spin-polarised): from 15 s (72 atoms, 3 k-points) to 67 s (120 atoms, 4 k-points) on 16 vCPUs (AMD EPYC), summing to 32 min.", "PBEsol+U single point, 2 runs (24 atoms, spin-polarised): 16 s (24 k-points) and 42 s (90 k-points) on 4 vCPUs (Intel Xeon 6975P-C).", "PBEsol+U relaxation (24 atoms, 24 k-points, spin-polarised, 5 steps): 21 s on 4 vCPUs (AMD EPYC 9R45).", "PBEsol+U single point with band energies, 2 runs (24 atoms, 90 k-points, spin-polarised): 46 s (bands at 27 k-points) and 66 s (bands at 16 k-points) on 4 vCPUs.", "PBEsol+U DFPT permittivity and Born charges with their ground state (24 atoms, 54 k-points, further k-points of its own for the field's response, spin-polarised): 51 s on 16 vCPUs (AMD EPYC).", "phono3py and FourPhonon, phonon Boltzmann transport with three-phonon scattering and randomly sampled four-phonon processes, after a fit of force constants to given forces (24 atoms, 225 three-phonon q-points): 2.7 min on 16 vCPUs (AMD EPYC).", "Together these used 9.7 vCPU-hours."]}}